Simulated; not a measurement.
{"formula": "Rb3MnCl5", "space_group": "I4/mcm", "property": "refractive index and optical absorption", "method": {"name": "r²SCAN+U+rVV10 by independent particles, moved to HSE06's gap, without excitons, local fields, phonons or spin–orbit coupling", "program": "dft", "known_error": "We have no test on magnets, and in our tests on 54 other crystals with direct gaps over 1.2 eV, it missed the refractive index measured below the gap by 3% on average."}, "notes": ["In a magnet one shift for all transitions is crude, and those within an ion's own shell, which colour many such crystals, are missing.", "The onsets share the error of HSE06's gap. We have no test on such salts of divalent manganese, and in our tests on ten ionic halides without moments, to which it gave 4 to 6 eV, HSE06 was 1.1 to 2.6 eV narrower than the measured band gap.", "The remaining notes are on the crystal's structure and ground state.", "In our tests on five chlorides and bromides, the gap in r²SCAN with a U was up to 1.5 eV too narrow.", "r²SCAN+U+rVV10 can choose the wrong magnetic order, or give one to a crystal that really has none."], "values": {"refractive_index_at_long_wavelengths": 1.63, "electronic_permittivity": 2.66, "refractive_index_at_589_nm": 1.65, "refractive_index_at_589_nm_by_polarisation": {"across c": 1.65, "along c": 1.66}, "birefringence_at_long_wavelengths": 0.006, "birefringence_at_589_nm": 0.007, "abbe_number": 46, "onset_of_direct_absorption_at_1_per_μm_eV": 5.74, "onset_above_band_gap_eV": 0.05, "onset_of_direct_absorption_at_10_per_μm_eV": 6.74, "direct_absorption_at_589_nm_per_μm": 0, "efficiency_of_an_ideal_solar_cell_0.5_μm_thick_by_direct_absorption_percent": 0.0}, "structure": {"cell": {"a": 8.614, "c": 14.517}, "sites": [["Rb", "4a", 0, 0, 0.25], ["Rb", "8h", 0.1569, 0.6569, 0], ["Mn", "4b", 0, 0.5, 0.25], ["Cl", "4c", 0, 0, 0], ["Cl", "16l", 0.1521, 0.6521, 0.3493]], "relaxed_in": "r²SCAN+U+rVV10 (U = 1.7 eV on Mn)", "starting_structure": "a calculated one from the Alexandria database"}, "ground_state": {"method": "r²SCAN+U+rVV10", "program": "dft", "energy_above_hull_meV_per_atom": 19, "magnetic_order": "antiferromagnetic"}, "notes_on_the_results": {"notes": ["Every transition is moved up by 0.76 eV, which makes the least direct gap 5.69 eV, as in HSE06. That is also its band gap.", "The transition across r²SCAN+U+rVV10's least direct gap, at Γ, is allowed: its Kane energy 2|p|²/m is 1.88 eV, as a mean over polarisations (2.8 across c and 0.00 along c). That is summed over the 2 transitions within about 0.03 eV of the lowest. Another strong transition lies only 0.10 eV higher, and isn't counted.", "The polarisations' onsets lie close together: their spread, from where one reaches 1 per μm to where all do, is 0.07 eV.", "Up to 13 eV, the mean ε₂, smoothed by 0.1 eV, has peaks of 1.7 at 7.2 eV, 3.8 at 9.0 eV, 3.5 at 10.1 eV and 3.2 at 11.0 eV."]}, "run_times": {"this_property": ["HSE06 single point with band energies (18 atoms, 16 k-points, bands at 3 k-points, spin-polarised): 49 s on 16 vCPUs (AMD EPYC).", "r²SCAN+U+rVV10 single point with independent-particle optics (18 atoms, 75 k-points, 182 bands, k·p interpolation between the k-points, spin-polarised): 2.5 min on 16 vCPUs (Intel Xeon).", "r²SCAN+U+rVV10 single point with independent-particle optics (18 atoms, 75 k-points, 1 k-point for the optics, 62 empty bands, spin-polarised): 35 s on 16 vCPUs (AMD EPYC).", "Together these used 62 vCPU-minutes."]}}